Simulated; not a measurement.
{"formula": "Y12Fe6Ga", "space_group": "Im-3", "property": "relaxed structure and formation energy", "method": {"name": "r²SCAN", "program": "dft", "known_error": "On magnetic metals in our tests, it missed measured formation enthalpies by 0.08 eV per atom and volumes by 2% on average. Its competing phases and elements may have used any of our builds. Put on one zero, their energies agreed within 0.13 meV per atom in nine of ten, but about one magnetic run in fifty ended in another state."}, "notes": ["A learned potential took the relaxation's first steps, and DFT finished it. No distortion of lower symmetry was looked for, except any that an order of spins or orbitals brings, so the crystal may be unstable against one.", "The hull is built from a list of measured and predicted phases of these elements, in the same method. Most of those were relaxed by a learned potential and then loosely by DFT, which in a few left the potential's cell as it was.", "In our tests the cohesive energies of 22 transition metals missed by 0.4 eV per atom on average, and a compound carries its elements' errors in proportion.", "The states at the Fermi level are averaged over about 0.1 eV.", "The formation energy is relative to hcp Y (ferromagnetic in r²SCAN, unlike the real metal; the moments lower that metal by about 40 meV per Y atom), ferromagnetic bcc Fe and α-Ga.", "Our list of phases has no other structure of this formula, so none was compared.", "r²SCAN puts the magnetic metals Cr, Fe and Co too low in energy beside many of their compounds, so one that has been made can seem unstable, most of all where that element is among its competing phases. In our tests, the formation energies of CoSb, Co₂P, Zr₂Co, HfCo₂, FeGe, FeSi and Cr₃Si lay about 0.1 to 0.2 eV per atom above measured ones, but those of Pt's alloys with Cr or Fe (CrPt₃, FePt, FePt₃ and Fe₃Pt) lay about as far below.", "r²SCAN can give a metal moments that are too large, or that the real one lacks, and can choose the wrong order."], "structure": {"cell": {"a": 9.782}, "sites": [["Y", "24g", 0, 0.1925, 0.2941], ["Fe", "12e", 0.112, 0, 0.5], ["Ga", "2a", 0, 0, 0]], "relaxed_in": "r²SCAN", "before_relaxation": {"source": "a calculated one from the Alexandria database", "space_group": "Im-3", "cell": {"a": 9.706}, "sites": [["Y", "24g", 0, 0.1939, 0.2958], ["Fe", "12e", 0.1095, 0, 0.5], ["Ga", "2a", 0, 0, 0]]}}, "values": {"formation_energy_eV_per_atom": 0.009, "energy_above_hull_meV_per_atom": 101, "cohesive_energy_eV_per_atom": 4.22, "band_gap_eV": 0.0, "states_at_fermi_level_per_eV_per_atom": 0.83, "unenhanced_sommerfeld_coefficient_mJ_per_K2_per_mol_of_atoms": 1.96, "density_g_per_cm3": 5.22, "volume_Å3_per_atom": 24.63, "magnetic_order": "ferromagnetic", "kind_of_order_is_decided_in_this_method": true, "net_moment_μB_per_formula_unit": 8.99, "dimensions_of_bonding": 3, "is_polar": false, "nearest_neighbours_Å": {"Fe–Fe": 2.19, "Y–Fe": 2.78, "Y–Ga": 3.44}, "neighbours": {"Y": "4 Fe (1 at 2.78, 2 at 2.97 and 1 at 3.50 Å), 1 Ga at 3.44 Å and 8 Y (4 at 3.58 and 4 at 3.62 Å)", "Fe": "1 Fe at 2.19 Å and 8 Y (2 at 2.78, 4 at 2.97 and 2 at 3.50 Å)", "Ga": "12 Y at 3.44 Å [icosahedron]"}, "lowest_mixture_of_other_formulas": [{"formula": "Y", "share_of_atoms": 0.47}, {"formula": "Y6Fe23", "space_group": "Fm-3m", "share_of_atoms": 0.398, "formation_energy_eV_per_atom": -0.017, "structure_is_from": "the Materials Project"}, {"formula": "Y3Ga2", "space_group": "I4/mcm", "share_of_atoms": 0.132, "formation_energy_eV_per_atom": -0.653, "structure_is_from": "the Materials Project"}], "energy_above_that_mixture_meV_per_atom": 101}, "notes_on_the_results": {"notes": ["The relaxed crystal is itself among the listed phases, one from Alexandria."]}, "run_times": {"relaxation_and_ground_state": ["The learned potential PET-OMat, first guess at the structure, which DFT may not use (19 atoms): 8 s on 4 vCPUs (Intel Xeon).", "r²SCAN single point, 2 runs (19 atoms): 19 s (3×3×3 k-mesh, spin-polarised) and 19 s (5×5×5 k-mesh, light settings) on 4 vCPUs (Intel Xeon).", "r²SCAN single point, 15 runs (spin-polarised): from 10 s (19 atoms, 5×5×5 k-mesh, light settings) to 69 s (38 atoms, 96 k-points) on 16 vCPUs, summing to 7.0 min.", "r²SCAN relaxation, 2 runs (spin-polarised): 19 s (19 atoms, 5×5×5 k-mesh, 6 steps) and 1.7 min (38 atoms, 54 k-points, 5 steps) on 16 vCPUs (AMD EPYC).", "r²SCAN single point with band energies (19 atoms, 6×6×6 k-mesh, bands at 35 k-points, spin-polarised): 31 s on 16 vCPUs (AMD EPYC).", "Together these used 2.6 vCPU-hours."]}}